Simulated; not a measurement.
{"formula": "Ag6Zn6Ga", "space_group": "P6/mmm", "property": "orbital make-up of the electronic states", "method": {"name": "r²SCAN, with Löwdin's projections of the states", "program": "our DFT code", "known_error": "In our tests on 61 crystals, our DFT code and VASP agreed within 0.05 eV on a centre and 1 point on a share nine times in ten, but another choice of orbitals often changes a share by 10 to 60% of itself, and typically moves a centre by 0.1 eV, or by 0.3 for an early metal's d and 0.7 for a metal's p."}, "notes": ["Our DFT code projects the states on free atoms' orbitals, made orthogonal by Löwdin's method, and our own script averages over energy, so counts and shares are approximate.", "A shell's centre is the mean energy of the middle 80% of its filled states, over all its element's atoms, and its marks are the means around their 10% and 90% points. Its count includes its share of the bonds, so a formally empty shell has one too.", "In our tests against measurement (in arXiv:1505.05245 and arXiv:2007.11150), r²SCAN put the d states of Zn and Cd 1.6 to 3.2 eV too high.", "Energies are from the Fermi level, and states are counted down to −12 eV, or −17 for Zn 3d, Ga 4s and Ga 4p. A shell may have gaps between its marks, so its centre is a mean and needn't be a level. Weight in a distant band can pull a mark far out, and the centre too.", "Densities of states are of both spins, and are converged to about 5%, except beside narrow peaks and in dips. Those at the Fermi level are averaged over about 0.1 eV, so beside a steep edge they take in its tail."], "caution": "Some of these results are doubtful; see the notes after them.", "structure": {"cell": {"a": 5.09, "c": 9.41}, "sites": [["Ag", "2c", "1/3", "2/3", 0], ["Ag", "2d", "1/3", "2/3", 0.5], ["Ag", "2e", 0, 0, 0.3557], ["Zn", "6i", 0.5, 0, 0.2473], ["Ga", "1a", 0, 0, 0]], "relaxed_in": "r²SCAN", "starting_structure": "a calculated one from the Alexandria database"}, "values": {"filled_shells": {"Ag 4d": {"electrons_per_atom": 9.9, "centre_eV": -5.12, "lower_mark_eV": -6.3, "upper_mark_eV": -4.0}, "Zn 3d": {"electrons_per_atom": 10.0, "centre_eV": -7.84, "lower_mark_eV": -8.4, "upper_mark_eV": -7.1}, "Ga 4s": {"electrons_per_atom": 1.7, "centre_eV": -5.33, "lower_mark_eV": -8.4, "upper_mark_eV": -1.2}, "Ga 4p": {"electrons_per_atom": 2.6, "centre_eV": -3.09, "lower_mark_eV": -7.0, "upper_mark_eV": -0.5}}, "states_at_the_fermi_level_per_eV_per_atom": 0.25, "mean_states_per_eV_per_atom_in_ranges_from_the_fermi_level": {"−1.5 to 0 eV": 0.28, "−0.3 to 0 eV": 0.26, "0 to 0.3 eV": 0.25, "0 to 1.5 eV": 0.24}, "shares_at_the_fermi_level_percent": {"Ga 4p": 16, "Ag 4d": 7, "Ga 4s": 3, "Zn 3d": 1, "the rest": 74}, "states_at_the_fermi_level_per_eV_per_atom_of_its_element": {"Ag 4d": 0.036, "Zn 3d": 0.005, "Ga 4s": 0.088, "Ga 4p": 0.5}}, "ground_state": {"method": "r²SCAN", "program": "our DFT code", "energy_above_hull_meV_per_atom": 57, "magnetic_order": "none"}, "notes_on_the_results": {"notes": ["Within 1.5 eV of the Fermi level the density of states, per eV and atom and averaged over about 0.1 eV, is highest (0.32) at −0.65 eV. Within 1.5 eV of the Fermi level it is lowest (0.16) at the upper end of that range.", "The rest of the states lies in shells that aren't named, such as most elements' outer s, or in no orbital, as between the atoms. At the Fermi level it is so large that the named shells are a poor description. Most metals' empty p shells aren't projected on, so their neighbours' counts and shares take in part of that weight."]}, "run_times": {"this_property": ["Our DFT code, r²SCAN single point with density of states (13 atoms, 256 k-points, 1,575-point k-mesh for the density of states): 14 s on 16 vCPUs (AMD EPYC)."]}}